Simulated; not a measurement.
{"formula": "BiIrSe", "space_group": "P2_13", "property": "self-trapping of a carrier as a small polaron", "of": {"carrier": "electron"}, "method": {"name": "r²SCAN supercell at one k-point, searched from several distortions in PBEsol, with the carrier's self-interaction avoided by taking its energy from an orbital of the distorted, neutral cell and its forces from a run with a twentieth of it", "program": "VASP 6.6.1, with our DFT code for the permittivities", "known_error": "In 34 cases in oxides and halides, of which only three were free holes, it agreed with measurement on whether a carrier traps itself."}, "notes": ["A starting distortion around a single atom was calculated for Ir and Bi, and for no other element.", "The values leave out spin–orbit coupling.", "The remaining notes are on the crystal's structure and ground state.", "Without spin–orbit coupling, the gap in r²SCAN of a compound of Pb, Bi or Po can be far wider than the real one, as it is in PbTe and Bi₂Te₃.", "With spin–orbit coupling a gap in r²SCAN is usually too narrow, so it needn't be nearer the real one than the gap without."], "values": {"trapping_energy_eV": 0.0}, "structure": {"cell": {"a": 6.345}, "sites": [["Bi", "4a", 0.3703, 0.3703, 0.3703], ["Ir", "4a", 0.0132, 0.0132, 0.0132], ["Se", "4a", 0.6208, 0.6208, 0.6208]], "relaxed_in": "r²SCAN", "starting_structure": "a calculated one from the Materials Project"}, "ground_state": {"method": "r²SCAN", "program": "our DFT code", "energy_above_hull_meV_per_atom": 0, "magnetic_order": "none"}, "notes_on_the_results": {"notes": ["The supercell has 48 atoms, and its images lie 11.0 Å apart. In that cell, at one mean-value k-point, away from Γ, VASP relaxed four starting distortions with PBEsol, in which none bound the electron, and then the likeliest of them with r²SCAN. In r²SCAN, at that k-point, the undistorted cell's lowest empty orbital is 73% on Ir, 15% on Se and 12% on Bi, counting only what lies within spheres about the atoms, which would miss much of it if it is s-like.", "No self-trapped electron was found. From the likeliest starting structure it spread too far to count as localised in both functionals, even when the forces that it exerts on the atoms were artificially increased. So the trapping energy is given as 0. A large polaron, wider than the cell, isn't ruled out."]}, "run_times": {"this_property": ["Our DFT code, r²SCAN DFPT Γ-point phonons, permittivity and Born charges with their ground state (12 atoms, 5×5×5 k-mesh, further k-points of its own for the field's response): 78 s on 16 vCPUs (AMD EPYC)."]}}